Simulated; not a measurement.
{"formula": "Nb6RuPd", "space_group": "I4/mmm", "property": "optical response and colour of a metal", "method": {"name": "r²SCAN", "program": "dft", "known_error": "In our tests on 21 metals, its reflectance near 633 nm missed the measured one by 4 percentage points in the median, but by 19 to 28 in copper, TiN and AuAl₂, and in an earlier test by 38 in VN."}, "notes": ["The spectrum is that of independent particles, without local fields or spin–orbit coupling. The free electrons' damping isn't calculated, but taken as 0.1 eV. The transitions between bands are smeared by 0.1 eV, and their lifetimes, which would smooth peaks and dips, are left out.", "A reflectance is a flat surface's at normal incidence, and the colour is that of its mirror reflection in daylight. They and ε are means over polarisations. The film is free-standing and has that mean ε, and the sunlight is AM1.5G. The sphere is far smaller than the wavelength, and a value for a range is a mean over photon energy.", "The lowest plasmon is taken as the first energy at which ε₁ rises through zero with an ε₂ under 2, or under 5 if that zero is sharp. The strongest peak of energy loss can lie far higher. Over 8 eV ε₁ often grazes zero, so the plasmon can be many eV wide, and another zero could have counted. Its energy hasn't been tested against measurement."], "structure": {"cell": {"a": 4.608, "c": 12.863}, "sites": [["Nb", "4e", 0, 0, 0.2495], ["Nb", "8g", 0, 0.5, 0.1245], ["Ru", "2a", 0, 0, 0], ["Pd", "2b", 0, 0, 0.5]], "relaxed_in": "r²SCAN", "starting_structure": "a calculated one from the Alexandria database"}, "values": {"unscreened_plasma_energy_of_free_electrons_eV": 4.23, "least_unscreened_plasma_energy_over_polarisations_eV": 3.43, "polarisation_of_plasmon_and_onset": "across c", "lowest_plasmon_eV": 11.42, "interband_onset_eV": null, "reflectance_percent": {"450 nm": 59, "550 nm": 66, "633 nm": 68, "650 nm": 69}, "permittivity_at_633_nm": {"ε1": -12, "ε2": 33}, "interband_ε2": {"0.5 eV": 94, "0.75 eV": 95, "1 eV": 70, "1.25 eV": 61, "1.5 eV": 51, "2 eV": 32, "3 eV": 19, "5 eV": 14}, "plasmonic_quality_−ε1/ε2_at_633_nm": 0.37, "colour_CIELAB": {"L*": 85, "a*": -1, "b*": 6, "C*": 6}, "sunlight_absorbed_by_an_opaque_piece_percent": 31, "daylight_through_a_10_nm_film_percent": 14, "width_of_hyperbolic_range_eV": 0.0, "absorption_of_a_small_sphere_in_water_um2_per_um3": {"400 to 700 nm": 11, "700 to 1350 nm": 2.6}, "mean_interband_ε2_from_800_to_2500_nm": 74}, "ground_state": {"method": "r²SCAN", "program": "dft", "energy_above_hull_meV_per_atom": 76, "magnetic_order": "none"}, "notes_on_the_results": {"notes": ["The free electrons' plasma energy is 4.23 eV (4.6 across c and 3.4 along c). The plasmon is given for light polarised across c, where the crystal conducts best. With the transitions between bands, the lowest plasmon lies at 11.42 eV, where that polarisation's ε₁ rises through zero and ε₂, with the free electrons' part, is 1.4.", "For light polarised across c, the ε₂ of the transitions between bands is already over 1 at 0.3 eV, the lowest energy that is looked at, so no onset is given. A clear window, in which it stays under 1 just above the plasmon, is looked for only where the plasmon lies under 5 eV.", "The absorption of a small sphere of it in water has no strong, clear peak between 0.5 and 5 eV, but rises to 38 μm² per μm³ by 5 eV. The sphere's plasmon needs ε₁ near −3.5 and a small ε₂.", "From 0.50 eV to 0.72 eV, ε₁ is negative for one polarisation and positive for another, and that is the widest of several such stretches. But to count as hyperbolic it has to be larger in size than ε₂ in both, and no such range is 0.05 eV wide. Within that stretch it comes nearest at 0.57 eV, where ε is −11 + 102i across c and 4.6 + 114i along c."]}, "run_times": {"this_property": ["r²SCAN single point with independent-particle optics (8 atoms, 512 k-points, 138 bands, k·p interpolation between the k-points): 1.9 min on 4 vCPUs (Intel Xeon)."]}}